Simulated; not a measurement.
{"formula": "AgUI6", "space_group": "P-31m", "property": "band gap", "method": {"name": "HSE06, without phonons or spin–orbit coupling", "program": "dft", "known_error": "We have no test on such magnets, and in our tests on four magnetic dioxides of actinides HSE06 missed the measured gap by 0.3 eV on average."}, "notes": ["Whether the gap is direct is judged in the zone of the magnetic cell, which is twice as large as the crystal's primitive cell and folds its bands.", "Spin–orbit coupling, which is left out, splits a partly filled f shell, and may change this gap markedly.", "The remaining notes are on the crystal's structure and ground state.", "A partly filled 5f shell has several states in r²SCAN, and a calculation can end in one that is up to 0.1 eV per atom above the lowest, with another gap and another ranking of the magnetic orders.", "The ground state's moments on uranium are the spins alone, without the orbital moments that spin–orbit coupling brings. The real moments on uranium, and their order, may be quite different, or they may vanish.", "r²SCAN puts the filled 5f levels of uranium too high and the empty ones too low, so the real gap may be much wider than r²SCAN's, as it was by 1.5 to 2 eV in our tests of three dioxides.", "r²SCAN+rVV10 can choose the wrong magnetic order, or give one to a crystal that really has none."], "caution": "The crystal's structure or ground state is in some doubt; see the notes after the results.", "values": {"band_gap_eV": 1.47, "gap_type": "direct", "least_direct_gap_eV": 1.47, "band_gap_with_spin_orbit_eV": null}, "structure": {"cell": {"a": 7.268, "c": 6.99}, "sites": [["Ag", "1a", 0, 0, 0], ["U", "1b", 0, 0, 0.5], ["I", "6k", 0.3299, 0, 0.258]], "relaxed_in": "r²SCAN+rVV10", "starting_structure": "a guess, made by putting other elements into another crystal's structure, and relaxing or resizing it with learned potentials"}, "ground_state": {"method": "r²SCAN+rVV10", "program": "dft", "energy_above_hull_meV_per_atom": 0, "band_gap_eV": 0.79, "band_gap_with_spin_orbit_eV": 0.75, "magnetic_order": "antiferromagnetic"}, "notes_on_the_results": {"notes": ["HSE06 with spin–orbit coupling isn't set up here for magnets. The change that the coupling makes in r²SCAN+rVV10 would leave a gap of 1.43 eV, but what it does to this partly filled shell there needn't hold in HSE06.", "The remaining notes are on the crystal's structure and ground state.", "The ground state's band edges weren't searched for again with spin–orbit coupling, so its gap with that may be too wide."]}, "run_times": {"this_property": ["HSE06 single point with band energies, 2 runs (16 atoms, 12 k-points, bands at 7 k-points, spin-polarised): 12 to 26 min each on 32 vCPUs (Intel Xeon).", "PBEsol+U single point, 2 runs (16 atoms, 4 k-points, spin-polarised): 29 s to 4.4 min each on 4 vCPUs (Intel Xeon).", "PBEsol+U search for the lowest filling of the orbitals (16 atoms, 4 k-points, spin-polarised, light settings): 3.6 min on 4 vCPUs (Intel Xeon).", "Together these used 21 vCPU-hours."]}}